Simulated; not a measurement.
{"formula": "TiSi2", "space_group": "Cmcm", "property": "Seebeck coefficient against doping and temperature", "of": {"carriers": "electrons"}, "method": {"name": "Boltzmann equation at a constant relaxation time, on HSE06's bands with spin–orbit coupling, as our own script fitted them to its levels and r²SCAN's", "program": "The DFT code and BoltzTraP2 26.3.1", "known_error": "In our tests on five undoped semimetals at 300 K, it had the wrong sign in two, and missed the measured coefficients by 8 to 79 μV/K, while it gave another, Fe₂VAl, a false gap of about 1 eV. In later tests with the DFT code on ScAs and WSi₂, whose bands overlap by over 1 eV, it had the right signs, and missed their small coefficients by up to 7 μV/K. Our only test on a doped crystal whose bands overlap by over 0.1 eV in r²SCAN was Cu₃SbSe₄, which is really a semiconductor, and there it missed measured coefficients by up to 370 μV/K."}, "notes": ["Each mass is that of one parabolic band with as many electrons and the same conductivity or Seebeck coefficient. Those are of the electrons alone, and count the undoped crystal's own among them.", "The values without an axis are for grains of all orientations side by side.", "While one sign of carrier conducts, the coefficient depends on how the relaxation time changes with energy, and not on its length. The second set of values has scattering in proportion to the density of states, which in doped crystals missed measurements by more, nearly always falling short, and sometimes had the wrong sign. Among undoped semimetals it had the measured sign in CoSi, NbP, NbAs, TaAs and ScAs, but on r²SCAN's bands not in Fe₂VAl.", "Doping only moves the Fermi level in the static crystal's bands, which is crude at 10²¹ per cm³. Phonon drag and polarons are left out, and whether the crystal can be so doped or so heated isn't calculated."], "caution": "Some of these results are doubtful; see the notes after them.", "structure": {"cell": {"a": 3.526, "b": 13.509, "c": 3.567}, "sites": [["Ti", "4c", 0, 0.1032, 0.25], ["Si", "4c", 0, 0.4417, 0.25], ["Si", "4c", 0, 0.7503, 0.25]], "relaxed_in": "r²SCAN", "starting_structure": "a calculated one from the Materials Project"}, "values": {"seebeck_coefficient_microvolt_per_K": null}, "ground_state": {"method": "r²SCAN", "program": "dft", "energy_above_hull_meV_per_atom": 0, "magnetic_order": "none"}, "notes_on_the_results": {"notes": ["The interpolation misses further points by about 16 meV, which is more than our check allows. So the figures are only a guide, and aren't counted as this crystal's values.", "The bands are r²SCAN's, corrected by a fit to HSE06's own levels at 90 k-points. Near the edges the fit misses a point that is left out of it by about 13 meV, on average.", "The bands have an overlap of 1.24 eV, against an overlap of 1.04 eV in r²SCAN with spin–orbit coupling. A narrow gap or an overlap can change much with the method, and these results with it.", "Within 0.3 eV of their bottom, the conduction bands have minima at the zone-boundary point k = (0.5, 0.5, 0) (2 valleys) and at a point near k = (0.33, 1, 0.08) (4 valleys, 0.23 eV higher). Here k is in the reciprocal axes of the conventional cell. Valleys with a barrier of under 15 meV between them count as one.", "BoltzTraP2 interpolated the bands from 625 k-points that symmetry leaves distinct, and misses further points in and around the overlap by about 16 meV.", "If the real crystal has a gap, even HSE06 may leave it too narrow or closed, since the structure was relaxed without one, which can move the bonds that set it.", "The undoped crystal's own electrons and holes change the coefficient by 10 μV/K or more up to 10²¹ per cm³ at 300 K, up to 10²¹ at 600 K and up to 10²¹ at 900 K, and the second set's often at heavier doping and lower temperature too. Those values, of which some even have their sign reversed, hang on the overlap, and on giving electrons and holes the same relaxation time.", "The undoped values hang on the overlap, and the coefficient above all on the assumption that electrons and holes have the same relaxation time. At 300 and 600 K the two sets disagree even in its sign, so the bands alone don't settle it.", "The highest power factor is sought among the dopings of 10¹⁷ to 10²¹ per cm³ that give the coefficient the carriers' own sign, and leave the Fermi level within 0.5 eV of the overlap. At 300, 600 and 900 K it is still rising at one of those limits. At 300, 600 and 900 K its coefficient is under 100 μV/K in size, so the carriers' own conduction of heat would leave a poor thermoelectric."]}, "run_times": {"this_property": ["r²SCAN+SOC single point with band energies, 7 runs (6 atoms, 576 k-points): from 10 s (bands at 14 k-points) to 19 s (bands at 255 k-points) on 16 vCPUs (AMD EPYC), summing to 89 s.", "Gaussian-process model of a hybrid's correction to the bands, 4 runs: 1 s each on 4 vCPUs (Intel Xeon), summing to 4 s.", "HSE06+SOC single point with band energies, 3 runs (6 atoms, 72 k-points, light settings): from 3.7 min (bands at 20 k-points) to 4.6 min (bands at 28 k-points) on 16 vCPUs (AMD EPYC), summing to 12 min.", "BoltzTraP2, band interpolation and Boltzmann transport (6 atoms, 9 bands, 625 irreducible k-points): 8 s on 4 vCPUs (Intel Xeon).", "BoltzTraP2, band interpolation and search for valleys (6 atoms, 9 bands, 625 irreducible k-points): 5 s on 4 vCPUs (Intel Xeon).", "Together these used 3.7 vCPU-hours."]}}